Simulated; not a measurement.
{"material": "amorphous SiO₂/largely crystalline HfO₂ with an oxide layer of 50% Lu and 50% Tl", "family": "dipole layers between amorphous silica and largely crystalline hafnia", "design": {"dopant": "Tl", "codopant": "Lu", "share": 50}, "added_cations_1e14_per_cm2": {"Lu": 3.63, "Tl": 3.63}, "method": "Learned potentials made this structure. NEP89 quenched the two films, and PET-MAD relaxed them, and then, with every mass set to 25 u, melted the middle of the stack at 5000 K, held it at 3200 K for 4.5 ps, cooled it to 1400 K in 9 ps and then to 100 K, and relaxed it. r²SCAN at 500 eV (PAW, Γ point, dipole correction) then relaxed it for up to 12 steps, towards 0.12 eV/Å. Atoms tagged 0 stayed where the potentials put them, and those tagged 2 moved as one body. The undoped stacks' and crystalline oxides' values were calculated beforehand in the DFT code, with the same PAW files. A threshold shift is the vacuum step of a blank, which is the same stack with a layer of HfO₂, less this stack's.", "check_against_measurements": "This method missed its check: for six elements, differences between mean shifts were 0.32 V off, where 0.25 was allowed and predicting no change gives 0.44. That supports a large change's direction, and not its size. The other quantities are unchecked. No measured shift was compared for Lu. No measured shift was compared for Tl.", "limits": "There is no silicon channel, gate metal or fixed charge, and the layer was put at the interface by hand. The potentials have no explicit long-range electrostatics. PET-MAD's energies favour large dipoles more than r²SCAN's do, so it probably exaggerates differences between layers. The slab's free faces can set its gap. The melt's height is fixed by an assumed volume for each oxide, which the added thickness mostly repeats.", "note": "This is one small glass. Its step scatters from glass to glass by 0.6 to 1.2 V, depending on the layer, so only the mean of many is a prediction. A state's shares are as the DFT code divides it among the atoms, and another division would give other shares.", "zero_of_the_shifts": "The blank only adds HfO₂ to HfO₂, which should shift nothing, yet its vacuum step lies 0.26 ± 0.05 V from that of the stack with no layer, for an unknown cause. So the zero of these shifts is unsure by about that much, and those from the blank were mostly more negative than the measured ones.", "threshold_shift_of_all_cells_V": {"mean": -0.734, "standard_error": 0.084, "cells": 125, "mean_from_the_stack_with_no_layer": -0.454}, "r2SCAN": {"vacuum_step_hafnia_less_silica_eV": -0.565, "slab_gap_eV": 3.569, "highest_filled_state_shares": {"O": 0.9, "Si": 0.03, "Hf": 0.0, "Tl": 0.04, "Lu": 0.03}, "lowest_empty_state_shares": {"O": 0.4, "Si": 0.02, "Hf": 0.03, "Tl": 0.53, "Lu": 0.02}, "threshold_shift_V": 0.018, "largest_force_left_eV_per_angstrom": 0.107, "dopants": {"Lu": {"effective_coordination_number": 4.82, "oxygen_bond_angstrom": 2.176, "share_of_its_oxygens_on_Si": 0.53, "share_of_its_oxygens_on_Hf": 0.4}, "Tl": {"effective_coordination_number": 3.64, "oxygen_bond_angstrom": 2.67, "share_of_its_oxygens_on_Si": 0.67, "share_of_its_oxygens_on_Hf": 0.67}}, "Si_O_Si_bridges": 40, "oxygens_on_one_Si": 16, "O_O_bonds": 0}, "structure_from_the_learned_potentials": {"cell_angstrom": [10.5, 10.5, 29.0], "elements": "O O Si Si O O O O O Si O O O Si Si Si O O Si O Si O O Si O Si O Si O O O O O O O Si Si O Si O Si Si Si O O O Si Si O Si O O O O Si O O Si O O O O O O Si O O O O O Si O Hf O O O O Hf Hf Hf O O O O O Hf O Hf O Hf O O O O Hf Hf O O Hf O O O Hf Hf Hf O O O O Hf O O Hf O O Hf Hf O O O O O O O O Hf O Hf O O O O Hf O O O Hf Hf O Hf O O Hf O O Tl Lu O O O Tl Lu Lu O O O Tl Tl Lu O", "tags": "0101110001010011111010110011101101100000001000010100000110111011010100112212122211112121211122221212111212221122211211221221111211121221222112121111111111111111", "positions_angstrom": [[4.548, 9.423, 6.268], [9.873, 3.392, 9.392], [1.286, 8.733, 8.877], [0.492, 2.267, 9.867], [3.848, 9.821, 13.607], [3.92, 1.892, 11.011], [8.358, 1.677, 8.438], [8.595, 7.397, 7.731], [8.01, 4.345, 7.543], [4.717, 5.689, 10.105], [7.079, 8.586, 5.778], [10.45, 1.078, 10.86], [4.397, 6.359, 8.655], [4.321, 5.8, 7.158], [6.139, 9.563, 16.455], [2.511, 0.234, 13.828], [8.672, 8.728, 9.89], [7.678, 3.852, 16.239], [7.66, 6.127, 11.293], [0.946, 1.65, 8.42], [9.318, 7.388, 9.177], [2.76, 8.645, 8.189], [5.992, 1.554, 9.677], [4.035, 5.045, 13.618], [8.089, 6.135, 5.552], [7.242, 4.876, 6.198], [7.054, 10.089, 11.774], [4.607, 2.449, 9.642], [1.336, 10.15, 12.858], [6.336, 0.711, 5.296], [6.29, 5.986, 10.477], [5.185, 6.201, 13.344], [6.229, 2.314, 7.335], [4.052, 4.83, 17.785], [3.294, 4.14, 12.428], [0.662, 1.818, 6.809], [0.393, 9.435, 6.202], [3.767, 2.085, 8.27], [6.037, 2.273, 5.738], [2.039, 2.406, 6.233], [8.977, 3.139, 8.007], [6.831, 1.205, 8.336], [0.442, 10.16, 11.529], [0.237, 0.528, 5.903], [6.647, 10.227, 7.715], [4.456, 2.57, 5.597], [3.451, 2.866, 6.852], [8.198, 9.042, 11.427], [1.895, 8.942, 5.76], [2.835, 2.694, 11.926], [9.952, 2.892, 6.724], [6.951, 3.549, 5.226], [3.434, 4.455, 7.134], [9.718, 8.455, 5.609], [8.378, 7.651, 6.144], [4.773, 4.037, 9.815], [1.6, 2.971, 10.844], [3.227, 8.516, 6.615], [9.618, 9.432, 12.113], [2.621, 1.763, 13.228], [7.459, 10.47, 16.574], [3.613, 6.975, 6.288], [6.876, 1.592, 14.313], [3.655, 6.306, 11.072], [6.135, 9.835, 6.217], [8.869, 6.177, 10.172], [0.512, 7.299, 9.053], [7.701, 7.611, 12.099], [0.296, 9.447, 7.815], [5.799, 5.492, 6.592], [0.202, 2.146, 16.732], [1.283, 9.418, 10.341], [1.436, 0.104, 22.244], [5.27, 8.858, 21.765], [5.998, 0.11, 20.006], [0.067, 0.108, 23.717], [0.933, 7.17, 20.078], [9.272, 1.853, 23.344], [1.435, 7.104, 22.243], [9.272, 8.852, 23.347], [9.832, 1.685, 15.447], [8.97, 8.114, 18.627], [1.175, 0.188, 20.202], [4.693, 10.268, 16.484], [5.316, 7.107, 23.723], [5.122, 5.315, 19.644], [8.127, 0.103, 23.773], [2.409, 7.412, 18.392], [2.547, 1.854, 21.961], [0.073, 5.242, 19.633], [3.996, 3.577, 19.927], [1.282, 3.34, 16.644], [0.068, 7.106, 23.718], [8.127, 3.604, 23.771], [4.02, 8.852, 23.348], [6.684, 7.104, 22.249], [2.953, 7.906, 16.568], [0.02, 5.36, 21.76], [10.339, 1.692, 19.669], [7.795, 1.854, 21.961], [3.95, 6.955, 19.626], [3.578, 9.301, 18.854], [2.621, 3.587, 18.332], [1.435, 3.604, 22.244], [5.314, 8.716, 19.638], [8.127, 7.103, 23.774], [5.316, 0.106, 23.722], [7.796, 5.355, 21.96], [0.959, 1.124, 17.767], [5.256, 1.952, 19.496], [7.798, 8.853, 21.961], [5.316, 3.606, 23.723], [4.019, 5.353, 23.349], [6.208, 8.888, 14.881], [1.286, 3.532, 19.929], [4.02, 1.852, 23.35], [7.843, 1.859, 15.998], [6.461, 7.078, 20.132], [0.021, 8.858, 21.761], [5.269, 5.358, 21.766], [6.579, 5.326, 18.213], [0.067, 3.605, 23.716], [2.875, 3.605, 23.771], [9.385, 2.417, 17.756], [9.133, 5.463, 18.266], [7.921, 3.766, 18.512], [6.532, 3.571, 20.107], [6.685, 0.103, 22.25], [3.573, 1.688, 18.218], [9.279, 3.557, 19.997], [8.473, 7.119, 15.817], [2.875, 0.103, 23.772], [2.77, 10.411, 17.352], [0.02, 1.859, 21.759], [2.549, 8.854, 21.957], [9.125, 0.208, 19.678], [9.272, 5.354, 23.346], [6.684, 3.604, 22.249], [5.269, 1.859, 21.765], [7.765, 6.972, 17.619], [1.14, 9.009, 18.056], [2.874, 7.104, 23.771], [10.34, 9.102, 19.644], [2.547, 5.354, 21.959], [2.128, 0.207, 15.397], [7.969, 2.694, 12.169], [5.572, 4.416, 16.35], [5.797, 6.43, 15.857], [1.556, 5.51, 18.235], [2.872, 6.013, 14.262], [1.486, 6.161, 11.731], [4.166, 7.645, 14.891], [7.143, 6.617, 14.208], [6.45, 2.344, 17.856], [7.871, 5.186, 12.574], [4.629, 3.926, 14.6], [10.078, 9.184, 15.737], [0.681, 5.552, 15.471], [5.874, 10.49, 13.447], [6.22, 8.479, 17.708]]}, "structure_after_r2SCAN": {"cell_angstrom": [10.5, 10.5, 29.0], "elements": "O O Si Si O O O O O Si O O O Si Si Si O O Si O Si O O Si O Si O Si O O O O O O O Si Si O Si O Si Si Si O O O Si Si O Si O O O O Si O O Si O O O O O O Si O O O O O Si O Hf O O O O Hf Hf Hf O O O O O Hf O Hf O Hf O O O O Hf Hf O O Hf O O O Hf Hf Hf O O O O Hf O O Hf O O Hf Hf O O O O O O O O Hf O Hf O O O O Hf O O O Hf Hf O Hf O O Hf O O Tl Lu O O O Tl Lu Lu O O O Tl Tl Lu O", "tags": "0101110001010011111010110011101101100000001000010100000110111011010100112212122211112121211122221212111212221122211211221221111211121221222112121111111111111111", "positions_angstrom": [[4.548, 9.423, 6.268], [9.865, 3.396, 9.383], [1.286, 8.733, 8.877], [0.455, 2.251, 9.855], [3.83, 9.791, 13.478], [3.902, 1.868, 10.981], [8.358, 1.677, 8.438], [8.595, 7.397, 7.731], [8.01, 4.345, 7.543], [4.725, 5.682, 10.094], [7.079, 8.586, 5.778], [10.39, 1.057, 10.825], [4.397, 6.359, 8.655], [4.321, 5.8, 7.158], [6.185, 9.506, 16.269], [2.51, 0.211, 13.736], [8.713, 8.738, 9.841], [7.722, 3.791, 16.017], [7.671, 6.109, 11.222], [0.946, 1.65, 8.42], [9.336, 7.384, 9.158], [2.76, 8.645, 8.189], [5.991, 1.56, 9.669], [4.051, 5.02, 13.486], [8.089, 6.135, 5.552], [7.242, 4.876, 6.198], [7.055, 10.096, 11.641], [4.605, 2.446, 9.635], [1.31, 10.138, 12.807], [6.336, 0.711, 5.296], [6.311, 5.96, 10.401], [5.224, 6.138, 13.21], [6.229, 2.314, 7.335], [4.092, 4.741, 17.578], [3.246, 4.141, 12.321], [0.662, 1.818, 6.809], [0.393, 9.435, 6.202], [3.767, 2.085, 8.27], [6.037, 2.273, 5.738], [2.039, 2.406, 6.233], [8.977, 3.139, 8.007], [6.831, 1.205, 8.336], [0.401, 10.154, 11.498], [0.237, 0.528, 5.903], [6.647, 10.227, 7.715], [4.456, 2.57, 5.597], [3.451, 2.866, 6.852], [8.195, 9.038, 11.357], [1.895, 8.942, 5.76], [2.81, 2.675, 11.88], [9.952, 2.892, 6.724], [6.951, 3.549, 5.226], [3.434, 4.455, 7.134], [9.718, 8.455, 5.609], [8.378, 7.651, 6.144], [4.769, 4.031, 9.81], [1.566, 2.936, 10.822], [3.227, 8.516, 6.615], [9.592, 9.413, 12.094], [2.61, 1.753, 13.184], [7.508, 10.407, 16.364], [3.613, 6.975, 6.288], [6.887, 1.568, 14.138], [3.668, 6.321, 11.056], [6.135, 9.835, 6.217], [8.885, 6.159, 10.12], [0.512, 7.299, 9.053], [7.679, 7.607, 11.994], [0.296, 9.447, 7.815], [5.799, 5.492, 6.592], [0.251, 2.051, 16.514], [1.276, 9.429, 10.325], [1.456, 0.017, 22.023], [5.291, 8.771, 21.543], [6.023, 0.028, 19.786], [0.088, 0.021, 23.495], [0.968, 7.085, 19.86], [9.294, 1.766, 23.123], [1.456, 7.017, 22.021], [9.294, 8.765, 23.125], [9.88, 1.607, 15.222], [8.979, 8.016, 18.469], [1.211, 0.107, 19.976], [4.728, 10.182, 16.293], [5.336, 7.02, 23.502], [5.153, 5.226, 19.432], [8.148, 0.016, 23.551], [2.434, 7.336, 18.218], [2.568, 1.767, 21.739], [0.108, 5.157, 19.414], [4.024, 3.494, 19.72], [1.338, 3.238, 16.428], [0.089, 7.02, 23.496], [8.148, 3.517, 23.55], [4.041, 8.765, 23.126], [6.705, 7.017, 22.028], [2.972, 7.861, 16.405], [0.041, 5.273, 21.538], [10.376, 1.612, 19.449], [7.816, 1.767, 21.739], [3.989, 6.862, 19.418], [3.594, 9.204, 18.691], [2.664, 3.499, 18.127], [1.456, 3.517, 22.022], [5.346, 8.631, 19.429], [8.148, 7.016, 23.552], [5.337, 0.019, 23.5], [7.817, 5.268, 21.738], [0.987, 1.049, 17.583], [5.298, 1.866, 19.279], [7.819, 8.766, 21.739], [5.337, 3.519, 23.502], [4.04, 5.266, 23.128], [6.251, 8.826, 14.691], [1.319, 3.45, 19.706], [4.041, 1.766, 23.128], [7.897, 1.803, 15.803], [6.494, 6.99, 19.905], [0.042, 8.771, 21.539], [5.29, 5.272, 21.544], [6.621, 5.234, 18.025], [0.088, 3.518, 23.494], [2.896, 3.518, 23.55], [9.435, 2.35, 17.528], [9.17, 5.378, 18.053], [7.965, 3.688, 18.309], [6.565, 3.475, 19.891], [6.706, 0.016, 22.028], [3.612, 1.598, 18.024], [9.314, 3.479, 19.788], [8.533, 7.05, 15.668], [2.896, 0.016, 23.55], [2.787, 10.331, 17.216], [0.041, 1.772, 21.537], [2.57, 8.767, 21.735], [9.157, 0.138, 19.441], [9.292, 5.267, 23.124], [6.705, 3.517, 22.028], [5.29, 1.772, 21.544], [7.784, 6.885, 17.452], [1.15, 8.927, 17.854], [2.895, 7.017, 23.549], [10.353, 9.024, 19.442], [2.568, 5.267, 21.737], [2.133, 0.169, 15.293], [7.917, 2.68, 12.047], [5.62, 4.329, 16.159], [5.838, 6.375, 15.726], [1.592, 5.423, 18.02], [2.905, 5.99, 14.148], [1.498, 6.194, 11.722], [4.192, 7.619, 14.761], [7.179, 6.623, 14.089], [6.494, 2.265, 17.632], [7.915, 5.177, 12.496], [4.642, 3.857, 14.416], [10.095, 9.134, 15.552], [0.663, 5.454, 15.364], [5.858, 10.472, 13.309], [6.267, 8.422, 17.513]]}, "run_times": ["melt and quench of 2 cells with the learned potential PET-MAD, 64 runs (160 atoms): 1,968 to 5,215 s each on 4 vCPUs (AMD EPYC, Intel Xeon).", "r²SCAN relaxation, 125 runs (160 atoms): 128 to 1,288 s each on 16 vCPUs (AMD EPYC, Intel Xeon).", "HSE06 single point, 4 runs (160 atoms): 514 to 918 s each on 16 vCPUs (AMD EPYC, Intel Xeon)."]}